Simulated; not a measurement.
{"material": "P4₂/mnm V₈N(100) on P2₁3 CoSi(100)", "family": "joints between two conductors", "design": {"substrate": "CoSi", "film": "V8N", "fit": 1}, "method": "One abrupt interface between two stoichiometric slabs in vacuum, at 0 K, with the film strained to the substrate. Indices are on the axes of each space group's standard setting. Each crystal was relaxed beforehand in r²SCAN+rVV10 in VASP. The learned potential PET-MAD ranked its faces and endings, and with D3 chose the arrangement, and but for magnetic metals and some other magnets set the film's thinning and inner displacements and each slab's far face, which DFT holds as they are. r²SCAN+rVV10 in our DFT code (PAW, 480 eV, dipole correction) relaxed up to 6 Å on each side of the interface, and the same atoms of each slab alone, for up to three pairs of endings. The values are those of the pair with the highest work of separation less the cost of its two cuts, which is the potential's less what the bare slabs gain in DFT.", "check_against_measurements": {"summary": "The works were compared with published values for 30 pairs. The 6 pairs of solid elements, whose values rest on estimated surface energies, were 0.27 J/m² off (root mean square), but the 24 of a metal on a carbide, nitride or boride, mostly measured as liquid drops and then raised by 28% (the median by which the solid metals' calculated surface energies exceed their liquids' measured surface tensions), were 1.3 J/m² too high on average, and their differences hardly beat predicting none (1.15 against 1.26 J/m²). The work functions of 41 faces, nearly all of elements, were 0.31 eV off, and 0.11 eV too low on average. Works between other compounds, and the distance, are unchecked. About a fifth of the library was added after this comparison: most of its magnets, ordered alloys and semimetals, every crystal of over 24 atoms, and those with Pr, Nd or a noble gas.", "properties": {"work of separation": {"bar": "missed, with an error in a change of 1.18 J/m², against a bar of 0.45 and 1.44 for predicting no change", "least_change_taken_as_resolved": "1.45 J/m²"}, "contact potential": {"bar": "missed, with an error in a change of 0.41 eV, against a bar of 0.30 and 0.82 for predicting no change", "least_change_taken_as_resolved": "0.45 eV"}}}, "warnings": ["Nothing tests how far the two crystals would react in time, or whether this interface could be grown. Other faces, endings or oxygen contents can give very different values."], "substrate": {"formula": "CoSi", "space_group": "P2_13", "lattice_lengths_A": [4.376, 4.376, 4.376], "face": "(100)", "cells_in_the_ending": 1, "outer_planes_before_relaxing": "CoSi, CoSi at 0.9 Å, CoSi at 2.2 Å", "on_the_relaxed_bare_face": "each element's outermost atom lies at a depth of 0.0 Å for Si and 0.0 Å for Co", "bare_work_function_eV": 4.6}, "film": {"formula": "V8N", "space_group": "P4_2/mnm", "lattice_lengths_A": [8.673, 8.673, 2.954], "face": "(100)", "cells_in_the_ending": 1, "outer_planes_before_relaxing": "V₂, V₂ at 0.4 Å, N at 1.4 Å, V₃ at 2.4 Å", "on_the_relaxed_bare_face": "each element's outermost atom lies at a depth of 0.0 Å for V and 1.3 Å for N", "note": "The lattice lengths are the unstrained crystal's, and the bare levels the strained film's.", "bare_work_function_eV": 4.87}, "fit": "3 cells of V₈N(100) on 4 of CoSi(100), with [010] along [010], in 76.6 Å² and 177 atoms; the film is strained by +0.9% and −1.2% in the plane and +0.2% along its normal", "values": {"work_of_separation_J_per_m2": 5.03, "shortest_distance_across_A": 2.25, "contact_potential_eV": 0.27}, "standard_errors": {}, "definitions": {"work_of_separation_J_per_m2": "The energy to part the interface into two relaxed slabs, with the film still strained.", "shortest_distance_across_A": "The shortest distance between an atom of the substrate and one of the film.", "contact_potential_eV": "The film's work function less the substrate's, on the bare faces that join."}, "search": ["the learned potential PET-MAD, with D3's dispersion, relaxed 96 placings of 3 pairs of endings, and has a work of separation of 5.34 J/m² for this one", "CoSi ends, before relaxing and in one cell of its face, in CoSi, CoSi at 0.9 Å, CoSi at 2.2 Å", "V₈N ends, before relaxing and in one cell of its face, in V₂, V₂ at 0.4 Å, N at 1.4 Å, V₃ at 2.4 Å"], "other_endings": ["in the same DFT with V₈N ending in V₂, V₂ at 2.0 Å, V₂ at 2.2 Å (the cut goes through a plane of V₄, and leaves it partly filled, with V₂), which ranks 1.34 J/m² behind: contact potential −0.61 eV and work of separation 3.91 J/m², with a bare work function of 3.99 eV for V₈N and V–Co nearest across (its joined cell's furthest atom, of V, moved 0.90 Å)"], "bonding": "shortest distance across 2.25 Å (V–Co, the film's atom first); contacts within 1.17 times their covalent radii and 0.7 Å of both atoms' shortest: V–Co 27.4 per nm² at 2.25–3.09 Å, V–Si 23.5 per nm² at 2.42–3.06 Å", "structure": {"cell_A": [[8.752, 0.0, 0.0], [0.0, 8.752, 0.0], [0.0, 0.0, 38.4]], "symbols": "Co Si Si Co Co Si Si Co Co Si Si Co Co Si Si Co Co Si Si Co Co Si Si Co Co Si Si Co Co Si Si Co Co Si Si Co Co Si Si Co Co Si Si Co Co Si Si Co Co Si Si Co Co Si Si Co Co Si Si Co Co Si Si Co Co Si Si Co Co Si Si Co Co Si Si Co Co Si Si Co Co Si Si Co Co Si Si Co Co Si Si Co Co Si Si Co V V V V N V V V V V V V V N V V V V V V V V N V V V V V V V V N V V V V V V V V N V V V V V V V V N V V V V V V V V N V V V V V V V V N V V V V V V V V N V V V V", "substrate_atoms": 96, "positions_from_the_learned_potential_A": [[0.47, 1.76, 6.93], [2.67, 2.56, 6.87], [0.42, 3.94, 7.51], [2.64, 0.42, 7.74], [1.74, 2.65, 9.02], [3.97, 1.77, 9.01], [1.77, 0.41, 9.82], [3.92, 3.9, 9.9], [0.46, 1.72, 11.15], [2.6, 2.59, 11.19], [0.41, 3.97, 12.01], [2.64, 0.46, 12.05], [1.73, 2.64, 13.33], [3.97, 1.78, 13.38], [1.79, 0.41, 14.19], [3.91, 3.91, 14.24], [0.47, 1.72, 15.49], [2.62, 2.59, 15.58], [0.41, 3.95, 16.34], [2.69, 0.46, 16.4], [1.72, 2.62, 17.68], [3.98, 1.75, 18.01], [1.79, 0.4, 18.47], [3.87, 3.94, 18.56], [0.47, 6.13, 6.93], [2.67, 6.94, 6.87], [0.42, 8.32, 7.51], [2.64, 4.79, 7.74], [1.74, 7.03, 9.02], [3.97, 6.15, 9.01], [1.77, 4.78, 9.82], [3.92, 8.28, 9.9], [0.46, 6.1, 11.15], [2.6, 6.97, 11.19], [0.41, 8.34, 12.01], [2.64, 4.83, 12.05], [1.73, 7.02, 13.33], [3.97, 6.15, 13.38], [1.78, 4.78, 14.19], [3.92, 8.29, 14.23], [0.46, 6.09, 15.48], [2.61, 6.97, 15.57], [0.44, 8.33, 16.32], [2.65, 4.84, 16.4], [1.7, 7.01, 17.68], [3.88, 6.13, 17.94], [1.71, 4.77, 18.5], [3.95, 8.29, 18.58], [4.85, 1.76, 6.93], [7.05, 2.56, 6.87], [4.79, 3.94, 7.51], [7.02, 0.42, 7.74], [6.11, 2.65, 9.02], [8.34, 1.77, 9.01], [6.14, 0.41, 9.82], [8.29, 3.9, 9.9], [4.83, 1.72, 11.15], [6.97, 2.59, 11.19], [4.79, 3.97, 12.01], [7.02, 0.46, 12.05], [6.11, 2.64, 13.33], [8.34, 1.78, 13.38], [6.16, 0.41, 14.18], [8.29, 3.91, 14.23], [4.85, 1.71, 15.49], [6.98, 2.6, 15.57], [4.77, 3.95, 16.38], [7.04, 0.46, 16.37], [6.08, 2.61, 17.68], [8.35, 1.74, 17.9], [6.14, 0.4, 18.47], [8.19, 3.94, 18.43], [4.85, 6.13, 6.93], [7.05, 6.94, 6.87], [4.79, 8.32, 7.51], [7.02, 4.79, 7.74], [6.11, 7.03, 9.02], [8.34, 6.15, 9.01], [6.14, 4.78, 9.82], [8.29, 8.28, 9.9], [4.83, 6.1, 11.15], [6.97, 6.97, 11.19], [4.79, 8.34, 12.01], [7.02, 4.83, 12.05], [6.11, 7.02, 13.33], [8.34, 6.15, 13.38], [6.14, 4.78, 14.18], [8.3, 8.29, 14.23], [4.83, 6.09, 15.48], [6.96, 6.98, 15.55], [4.8, 8.33, 16.36], [6.98, 4.84, 16.35], [6.05, 7.0, 17.67], [8.26, 6.13, 17.75], [6.05, 4.79, 18.5], [8.28, 8.26, 18.43], [3.33, 3.21, 31.53], [5.15, 1.76, 31.13], [7.25, 3.21, 31.04], [0.66, 1.75, 30.89], [1.88, 3.21, 30.29], [2.83, 1.75, 29.2], [5.05, 3.21, 29.11], [7.19, 1.76, 29.02], [0.52, 3.21, 28.82], [4.83, 1.76, 27.16], [2.83, 3.22, 26.94], [0.7, 1.76, 26.82], [7.19, 3.21, 26.81], [6.21, 1.76, 25.83], [5.23, 3.21, 24.84], [2.95, 1.76, 24.85], [0.82, 3.22, 24.72], [7.57, 1.76, 24.48], [3.25, 3.21, 22.88], [5.22, 1.78, 22.61], [7.34, 3.2, 22.5], [0.87, 1.79, 22.53], [1.9, 3.24, 21.55], [2.83, 1.75, 20.41], [5.16, 3.2, 20.43], [7.17, 1.83, 20.27], [0.6, 3.15, 20.18], [3.33, 0.29, 31.53], [5.15, 7.59, 31.13], [7.25, 0.3, 31.04], [0.66, 7.59, 30.89], [1.88, 0.29, 30.29], [2.83, 7.59, 29.2], [5.05, 0.3, 29.11], [7.19, 7.59, 29.02], [0.52, 0.3, 28.82], [4.83, 7.59, 27.16], [2.83, 0.3, 26.94], [0.7, 7.59, 26.82], [7.19, 0.3, 26.81], [6.21, 7.59, 25.83], [5.22, 0.3, 24.84], [2.94, 7.59, 24.84], [0.81, 0.3, 24.73], [7.56, 7.58, 24.47], [3.21, 0.31, 22.88], [5.15, 7.58, 22.59], [7.27, 0.3, 22.49], [0.8, 7.59, 22.52], [1.86, 0.31, 21.58], [2.66, 7.61, 20.49], [4.99, 0.38, 20.63], [7.02, 7.56, 20.36], [0.34, 0.41, 20.42], [3.33, 6.13, 31.53], [5.15, 4.67, 31.13], [7.25, 6.13, 31.04], [0.66, 4.67, 30.89], [1.88, 6.13, 30.29], [2.83, 4.67, 29.2], [5.05, 6.13, 29.11], [7.19, 4.67, 29.02], [0.52, 6.13, 28.82], [4.83, 4.67, 27.16], [2.83, 6.13, 26.94], [0.7, 4.67, 26.82], [7.19, 6.13, 26.81], [6.21, 4.67, 25.83], [5.21, 6.13, 24.84], [2.94, 4.68, 24.83], [0.81, 6.13, 24.72], [7.56, 4.68, 24.47], [3.17, 6.16, 22.86], [5.2, 4.69, 22.58], [7.28, 6.16, 22.51], [0.81, 4.68, 22.48], [1.76, 6.14, 21.51], [2.88, 4.72, 20.7], [5.0, 6.14, 20.33], [7.3, 4.73, 20.61], [0.48, 6.17, 20.09]], "relaxed_positions_A": [[0.47, 1.76, 6.93], [2.67, 2.56, 6.87], [0.42, 3.94, 7.51], [2.64, 0.42, 7.74], [1.74, 2.65, 9.02], [3.97, 1.77, 9.01], [1.77, 0.41, 9.82], [3.92, 3.9, 9.9], [0.46, 1.72, 11.15], [2.6, 2.59, 11.19], [0.41, 3.97, 12.01], [2.64, 0.46, 12.05], [1.73, 2.64, 13.33], [3.97, 1.78, 13.38], [1.79, 0.41, 14.19], [3.91, 3.92, 14.24], [0.47, 1.73, 15.51], [2.62, 2.59, 15.59], [0.41, 3.96, 16.35], [2.69, 0.46, 16.43], [1.72, 2.64, 17.73], [3.98, 1.77, 18.02], [1.79, 0.44, 18.51], [3.87, 3.95, 18.61], [0.47, 6.13, 6.93], [2.67, 6.94, 6.87], [0.42, 8.32, 7.51], [2.64, 4.79, 7.74], [1.74, 7.03, 9.02], [3.97, 6.15, 9.01], [1.77, 4.78, 9.82], [3.92, 8.28, 9.9], [0.46, 6.1, 11.15], [2.6, 6.97, 11.19], [0.41, 8.34, 12.01], [2.64, 4.83, 12.05], [1.73, 7.02, 13.33], [3.97, 6.15, 13.38], [1.78, 4.79, 14.19], [3.92, 8.29, 14.24], [0.46, 6.1, 15.51], [2.61, 6.97, 15.59], [0.44, 8.33, 16.33], [2.65, 4.84, 16.43], [1.7, 7.04, 17.74], [3.88, 6.15, 17.96], [1.72, 4.8, 18.53], [3.96, 8.3, 18.65], [4.85, 1.76, 6.93], [7.05, 2.56, 6.87], [4.79, 3.94, 7.51], [7.02, 0.42, 7.74], [6.11, 2.65, 9.02], [8.34, 1.77, 9.01], [6.14, 0.41, 9.82], [8.29, 3.9, 9.9], [4.83, 1.72, 11.15], [6.97, 2.59, 11.19], [4.79, 3.97, 12.01], [7.02, 0.46, 12.05], [6.11, 2.64, 13.33], [8.34, 1.78, 13.38], [6.15, 0.41, 14.19], [8.29, 3.92, 14.24], [4.84, 1.72, 15.52], [6.98, 2.6, 15.58], [4.76, 3.96, 16.4], [7.04, 0.46, 16.39], [6.09, 2.64, 17.72], [8.36, 1.75, 17.9], [6.13, 0.44, 18.47], [8.19, 3.95, 18.48], [4.85, 6.13, 6.93], [7.05, 6.94, 6.87], [4.79, 8.32, 7.51], [7.02, 4.79, 7.74], [6.11, 7.03, 9.02], [8.34, 6.15, 9.01], [6.14, 4.78, 9.82], [8.29, 8.28, 9.9], [4.83, 6.1, 11.15], [6.97, 6.97, 11.19], [4.79, 8.34, 12.01], [7.02, 4.83, 12.05], [6.11, 7.02, 13.33], [8.34, 6.15, 13.38], [6.14, 4.78, 14.18], [8.3, 8.29, 14.23], [4.83, 6.09, 15.52], [6.97, 6.98, 15.57], [4.79, 8.33, 16.37], [6.98, 4.83, 16.39], [6.05, 7.02, 17.72], [8.27, 6.14, 17.77], [6.07, 4.82, 18.53], [8.28, 8.27, 18.48], [3.34, 3.19, 31.6], [5.16, 1.74, 31.2], [7.26, 3.2, 31.1], [0.67, 1.73, 30.95], [1.89, 3.19, 30.36], [2.84, 1.73, 29.27], [5.06, 3.2, 29.18], [7.2, 1.74, 29.09], [0.52, 3.2, 28.89], [4.84, 1.74, 27.22], [2.84, 3.2, 27.0], [0.71, 1.74, 26.88], [7.2, 3.2, 26.88], [6.22, 1.74, 25.89], [5.24, 3.2, 24.9], [2.95, 1.74, 24.91], [0.84, 3.2, 24.8], [7.57, 1.74, 24.53], [3.26, 3.19, 22.92], [5.24, 1.76, 22.67], [7.35, 3.18, 22.55], [0.9, 1.75, 22.61], [1.89, 3.2, 21.59], [2.84, 1.73, 20.47], [5.18, 3.19, 20.44], [7.19, 1.78, 20.31], [0.62, 3.12, 20.2], [3.34, 0.28, 31.6], [5.16, 7.57, 31.2], [7.26, 0.28, 31.1], [0.67, 7.57, 30.95], [1.89, 0.27, 30.36], [2.84, 7.57, 29.27], [5.06, 0.28, 29.18], [7.2, 7.57, 29.09], [0.52, 0.28, 28.89], [4.84, 7.57, 27.22], [2.84, 0.28, 27.0], [0.71, 7.57, 26.88], [7.2, 0.28, 26.88], [6.22, 7.57, 25.89], [5.23, 0.28, 24.89], [2.94, 7.57, 24.91], [0.82, 0.28, 24.8], [7.55, 7.57, 24.52], [3.22, 0.28, 22.91], [5.17, 7.56, 22.66], [7.29, 0.28, 22.51], [0.81, 7.57, 22.59], [1.86, 0.29, 21.6], [2.65, 7.56, 20.51], [4.99, 0.35, 20.66], [6.94, 7.53, 20.36], [0.35, 0.36, 20.45], [3.34, 6.11, 31.6], [5.16, 4.66, 31.2], [7.26, 6.11, 31.1], [0.67, 4.65, 30.95], [1.89, 6.11, 30.36], [2.84, 4.65, 29.27], [5.06, 6.11, 29.18], [7.2, 4.66, 29.09], [0.52, 6.11, 28.89], [4.84, 4.66, 27.22], [2.84, 6.12, 27.0], [0.71, 4.66, 26.88], [7.2, 6.11, 26.88], [6.22, 4.66, 25.89], [5.21, 6.12, 24.91], [2.95, 4.66, 24.9], [0.82, 6.11, 24.8], [7.57, 4.66, 24.53], [3.17, 6.15, 22.92], [5.2, 4.67, 22.64], [7.29, 6.15, 22.56], [0.81, 4.65, 22.54], [1.75, 6.12, 21.57], [2.87, 4.7, 20.75], [4.97, 6.1, 20.39], [7.29, 4.67, 20.69], [0.46, 6.17, 20.14]], "largest_force_eV_per_A": 0.034}, "run_times": ["structure search with the learned potential PET-MAD and D3 (177 atoms): 551 s on 16 vCPUs (AMD EPYC).", "r²SCAN+rVV10 relaxation of a slab in our DFT code, 5 runs (81 to 177 atoms): 84 to 966 s each on 16 vCPUs (AMD EPYC, Intel Xeon).", "r²SCAN+rVV10 single point of a slab in our DFT code, 5 runs (81 to 177 atoms): 51 to 437 s each on 16 vCPUs (AMD EPYC)."]}